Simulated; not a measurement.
{"formula": "Ta8VC4S8", "space_group": "R-3m", "property": "relaxed structure and formation energy", "method": {"name": "r²SCAN", "program": "dft", "known_error": "On magnetic metals in our tests, it missed measured formation enthalpies by 0.08 eV per atom and volumes by 2% on average. Its competing phases and elements may have used any of our builds. Put on one zero, their energies agreed within 0.13 meV per atom in nine of ten, but about one magnetic run in fifty ended in another state."}, "notes": ["A learned potential took the relaxation's first steps, and DFT finished it. No distortion of lower symmetry was looked for, except any that an order of spins or orbitals brings, so the crystal may be unstable against one.", "The values with spin–orbit coupling rest on a further run, with no atom moved and the spins started along c. All the others leave it out.", "The hull is built from a list of measured and predicted phases of these elements, in the same method. Most of those were relaxed by a learned potential and then loosely by DFT, which in a few left the potential's cell as it was.", "In our tests the cohesive energies of 22 transition metals missed by 0.4 eV per atom on average, and a compound carries its elements' errors in proportion.", "The states at the Fermi level are averaged over about 0.1 eV.", "A label such as Ta1 counts that element's sites, in the structure's order.", "Our list of phases has no other structure of this formula, so none was compared.", "The relaxed crystal is itself among the listed phases, one from the Materials Project.", "r²SCAN can give a metal moments that are too large, or that the real one lacks, and can choose the wrong order."], "structure": {"cell": {"a": 6.623, "c": 25.902}, "sites": [["Ta", "6c", 0, 0, 0.1226], ["Ta", "18h", 0.1615, 0.8385, 0.2109], ["V", "3a", 0, 0, 0], ["C", "3b", 0, 0, 0.5], ["C", "9d", 0.5, 0, 0.5], ["S", "6c", 0, 0, 0.2742], ["S", "18h", 0.1658, 0.8342, 0.6069]], "relaxed_in": "r²SCAN", "before_relaxation": {"source": "a calculated one from the Materials Project", "space_group": "R-3m", "cell": {"a": 6.633, "c": 25.741}, "sites": [["Ta", "6c", 0, 0, 0.1224], ["Ta", "18h", 0.166, 0.834, 0.2117], ["V", "3a", 0, 0, 0], ["C", "3b", 0, 0, 0.5], ["C", "9d", 0.5, 0, 0.5], ["S", "6c", 0, 0, 0.2746], ["S", "18h", 0.1656, 0.8344, 0.6093]]}}, "values": {"formation_energy_eV_per_atom": -1.088, "energy_above_hull_meV_per_atom": 9, "cohesive_energy_eV_per_atom": 6.92, "band_gap_eV": 0.0, "states_at_fermi_level_per_eV_per_atom": 0.2, "unenhanced_sommerfeld_coefficient_mJ_per_K2_per_mol_of_atoms": 0.47, "density_g_per_cm3": 9.13, "volume_Å3_per_atom": 15.62, "magnetic_order": "antiferromagnetic", "kind_of_order_is_decided_in_this_method": true, "net_moment_μB_per_formula_unit": 0.0, "formation_energy_with_spin_orbit_eV_per_atom": -1.083, "band_gap_with_spin_orbit_eV": 0.0, "states_at_fermi_level_with_spin_orbit_per_eV_per_atom": 0.2, "dimensions_of_bonding": 3, "is_polar": false, "nearest_neighbours_Å": {"Ta–C": 2.2, "Ta–S": 2.47, "V–S": 2.47}, "neighbours": {"Ta1 and Ta2": "3 C at 2.20 to 2.28 Å, 3 S at 2.47 to 2.53 Å and 3 Ta at 2.94 to 3.02 Å [TaC₃S₃ octahedron, angles 81 to 97°]", "V": "6 S at 2.47 Å [VS₆ octahedron, angles 85 to 95°]", "C1": "6 Ta at 2.28 Å", "C2": "6 Ta (4 at 2.20 and 2 at 2.23 Å)", "S1": "3 Ta at 2.47 Å", "S2": "1 V at 2.47 Å and 3 Ta (1 at 2.52 and 2 at 2.53 Å)"}, "shortest_distances_of_other_pairs_Å": {"Ta–V": 3.18}, "lowest_mixture_of_other_formulas": [{"formula": "Ta3VS6", "space_group": "P6_322", "share_of_atoms": 0.476, "formation_energy_eV_per_atom": -1.354, "structure_is_from": "the Materials Project"}, {"formula": "TaC", "space_group": "Fm-3m", "share_of_atoms": 0.286, "formation_energy_eV_per_atom": -0.688, "structure_is_from": "the Materials Project"}, {"formula": "Ta2CS2", "space_group": "P3m1", "share_of_atoms": 0.238, "formation_energy_eV_per_atom": -1.077, "structure_is_from": "our own calculations"}], "energy_above_that_mixture_meV_per_atom": 9}, "notes_on_the_results": {"notes": ["Through its 3 C and 3 S, Ta1 shares a face with 1 V, edges with 9 Ta, and corners with 3 Ta (Ta–C–Ta 180°). Through its 3 C and 3 S, Ta2 shares edges with 9 Ta, and corners with 3 Ta (Ta–C–Ta 180°) and 2 V. Through its 6 S, V shares faces with 2 Ta, and corners with 12 Ta.", "The formation energy is relative to bcc Ta, bcc V, graphite and orthorhombic S₈."]}, "run_times": {"relaxation_and_ground_state": ["The learned potential PET-OMat, first guess at the structure, which DFT may not use (21 atoms): 9 s on 4 vCPUs (Intel Xeon).", "r²SCAN single point, 3 runs (21 atoms): from 12 s (36 k-points, spin-polarised) to 49 s (200 k-points, spin-polarised, light settings) on 4 vCPUs, summing to 76 s.", "r²SCAN single point, 7 runs (spin-polarised): from 12 s (21 atoms, 196 k-points, light settings) to 94 s (42 atoms, 196 k-points) on 16 vCPUs, summing to 3.8 min.", "r²SCAN relaxation, 2 runs (21 atoms, spin-polarised): 19 s (196 k-points, 8 steps) and 32 s (392 k-points, 5 steps) on 16 vCPUs (AMD EPYC).", "r²SCAN relaxation (21 atoms, 320 k-points, spin-polarised, 5 steps): 5 s on one H100 GPU.", "r²SCAN single point with band energies (42 atoms, 196 k-points, bands at 130 k-points, spin-polarised): 8 s on one H100 GPU.", "r²SCAN single point with density of states (42 atoms, 30 k-points, 240-point k-mesh for the density of states, spin-polarised): 84 s on 16 vCPUs (AMD EPYC).", "r²SCAN+SOC single point with density of states (42 atoms, 30 k-points, 240-point k-mesh for the density of states): 27 min on 16 vCPUs (AMD EPYC).", "Together these used 8.9 vCPU-hours and 12 s of an H100."]}}